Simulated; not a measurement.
{"formula": "Zn2V3O8", "space_group": "R-3m", "property": "orbital make-up of the electronic states", "method": {"name": "r²SCAN+U (U = 1 eV on V), with Löwdin's projections of the states", "program": "our DFT code", "known_error": "In our tests on eleven compounds of Cr to Ni, VASP's U, which acts on other orbitals than our DFT code's, gave the d states 1 to 9 points more of the valence edge, in one made the lowest empty state another band's, and moved the d states' centre up by up to 0.4 eV and the anion's p down by up to 0.6 in the five where those were compared, while another choice of orbitals often changes a share by 10 to 60% of itself."}, "notes": ["Our DFT code projects the states on free atoms' orbitals, made orthogonal by Löwdin's method, and our own script averages over energy, so counts and shares are approximate.", "A shell's centre is the mean energy of the middle 80% of its filled states, over all its element's atoms, and its marks are the means around their 10% and 90% points. Its count includes its share of the bonds, so a formally empty shell has one too.", "What a shell has below the lowest energy that is counted, as in the 2s bands of N, O and F, is left out, so its count can be short.", "In our tests against measurement (in arXiv:1505.05245 and arXiv:2007.11150), r²SCAN put the d states of Zn and Cd 1.6 to 3.2 eV too high.", "Energies are from the valence-band top, and states are counted down to −12 eV, or −17 for Zn 3d. A shell may have gaps between its marks, so its centre is a mean and needn't be a level. Weight in a distant band can pull a mark far out, and the centre too.", "The U lowers the filled states of the shell that it acts on and raises the empty ones, so these figures depend on its size.", "The shares of the highest filled and the lowest empty state are means over any states that are degenerate with them. Those within 0.3 eV can differ, since a flatter band nearby can outweigh that state.", "The rest of the states lies in shells that aren't named, such as most elements' outer s, or in no orbital, as between the atoms. Most metals' empty p shells aren't projected on, so their neighbours' counts and shares take in part of that weight.", "The remaining notes are on the crystal's structure and ground state.", "r²SCAN+U can choose the wrong magnetic order, or give one to a crystal that really has none.", "A U can give moments to a compound with one d electron that really has none, as it does the metal SrVO₃, and VO₂, whose ions really pair."], "caution": "The crystal's structure or ground state is in some doubt; see the notes after the results.", "values": {"filled_shells": {"Zn 3d": {"electrons_per_atom": 9.9, "centre_eV": -5.44, "lower_mark_eV": -6.4, "upper_mark_eV": -3.1}, "V 3d": {"electrons_per_atom": 2.9, "centre_eV": -3.42, "lower_mark_eV": -6.3, "upper_mark_eV": -0.2}, "O 2p": {"electrons_per_atom": 5.0, "centre_eV": -3.82, "lower_mark_eV": -6.3, "upper_mark_eV": -1.5}}, "shares_within_0.3_eV_of_the_valence_band_top_percent": {"V 3d": 67, "O 2p": 27, "Zn 3d": 2, "the rest": 4}, "shares_within_0.3_eV_of_the_conduction_band_bottom_percent": {"V 3d": 78, "O 2p": 18, "the rest": 3}, "shares_of_the_highest_filled_state_percent": {"V 3d": 62, "O 2p": 34, "Zn 3d": 2, "the rest": 3}, "shares_of_the_lowest_empty_state_percent": {"V 3d": 83, "O 2p": 13, "the rest": 4}}, "structure": {"cell": {"a": 5.85, "c": 14.28}, "sites": [["Zn", "6c", 0, 0, 0.3809], ["V", "9d", 0.5, 0, 0.5], ["O", "6c", 0, 0, 0.2434], ["O", "18h", 0.1561, 0.8439, 0.0989]], "relaxed_in": "r²SCAN+U (U = 1 eV on V)", "starting_structure": "a calculated one from the Alexandria database"}, "ground_state": {"method": "r²SCAN+U", "program": "our DFT code", "energy_above_hull_meV_per_atom": 68, "magnetic_order": "antiferromagnetic"}, "notes_on_the_results": {"notes": ["The remaining notes are on the crystal's structure and ground state.", "Another structure of this formula, one from the Materials Project in space group P31c, lies 40 meV per atom below the crystal.", "The electrons with a U may settle in several states, and this is the lowest that a search found in this cell."]}, "run_times": {"this_property": ["Our DFT code, r²SCAN+U single point with density of states (26 atoms, 5×5×5 k-mesh, 11×11×11 k-mesh for the density of states, spin-polarised): 76 s on 16 vCPUs (AMD EPYC)."]}}